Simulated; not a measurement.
{"formula": "Mo0.5Nb0.5Se2", "space_group": "R3m", "property": "random alloy", "of": {"alloy": "Mo1-xNbxSe2", "x": 0.5}, "method": {"name": "r²SCAN+rVV10 on a special quasirandom cell of 60 atoms, at 0 K and without the entropy of mixing", "program": "The DFT code, and icet 4.0 for the arrangement", "known_error": "We have no test on such alloys, and in our tests on eight alloys of two metals, the mixing energy missed the measured or fitted one by 17 meV per atom on average, and by 48 in Cu–Au."}, "notes": ["Those differ slightly, which adds to the error of any difference between the runs, and can by itself fail a check.", "In our tests on metals, r²SCAN made strong magnets' moments 14% too large on average, and gave moments to many that have no magnetic order, which can also shift a mixing energy.", "Without a U, r²SCAN's gap in a compound with moments on an open d shell can be several times too narrow, or missing.", "The distances are means over each shared site's 6 nearest atoms.", "The formation energy is relative to bcc Mo, bcc Nb and trigonal Se."], "structure": {"cell": {"a": 3.391, "c": 19.237}, "sites": [[{"Mo": 0.5, "Nb": 0.5}, "3a", 0, 0, 0], ["Se", "3a", 0, 0, 0.2474], ["Se", "3a", 0, 0, 0.4195]], "relaxed_in": "r²SCAN+rVV10", "starting_structure": "one between the relaxed MoSe2 and NbSe2, both begun in the structure of MoSe2, which is a calculated one from the Open Quantum Materials Database"}, "values": {"mixing_energy_meV_per_atom": 9.6, "interaction_parameter_eV_per_shared_site": 0.116, "formation_energy_eV_per_atom": -0.871, "net_spin_moment_μB_per_atom": 0.01, "mean_sizes_of_spin_moments_in_atomic_spheres_μB": {"Mo": 0.09, "Nb": 0.06}, "density_g_per_cm3": 6.56, "volume_Å3_per_atom": 21.28, "volume_above_vegards_law_percent": -1.3, "mean_nearest_neighbour_distances_Å": {"Mo–Se": 2.54, "Nb–Se": 2.58}}, "ground_state": {"method": "r²SCAN+rVV10", "program": "dft", "energy_above_hull_meV_per_atom": 10}, "notes_on_the_results": {"notes": ["The cell has no gap in r²SCAN+rVV10, so HSE06 wasn't run.", "By a learned potential, NbSe2 would distort in this structure and gain 1 meV per atom. Its energy and volume leave that out, while the alloy's cell was free to distort, so the mixing energy may be too low, and the departure from Vegard's law may be the distortion's.", "The mixing energy takes the end members on the cell's own k-points, and would be 9.6 meV per atom with them on their usual meshes. In our tests on small cells of metals, the k-points left errors of up to 4 meV per atom in the mixing energy.", "The cell's spins were started in the ferromagnetic order that was found for NbSe2. No other start was tried, so a lower state may exist, and a real alloy's spins may be disordered. The mixing energy is taken from each end member's own lowest state, which for MoSe2 has no moments.", "The structure is the supercell's average, in MoSe2's symmetry, and the atoms lie up to 0.15 Å from its sites. A learned potential took the relaxation's first steps, and DFT finished it.", "Another structure of this formula, one from the Materials Project in space group P-6m2, lies 7 meV per atom above the crystal."]}, "run_times": {"this_property": ["r²SCAN+rVV10 single point, 10 runs: from 5 s (3 atoms, 196 k-points, spin-polarised) to 60 s (3 atoms, 1,800 k-points, spin-polarised) on 4 vCPUs (AMD EPYC), summing to 2.8 min.", "r²SCAN+rVV10 single point, 6 runs (spin-polarised, light settings): from 9 s (6 atoms, 250 k-points) to 25 s (12 atoms, 400 k-points) on 16 vCPUs (AMD EPYC), summing to 90 s.", "r²SCAN+rVV10 single point (60 atoms, 90 k-points, spin-polarised): 7.2 min on 32 vCPUs (AMD EPYC).", "r²SCAN+rVV10 relaxation, 4 runs (3 atoms): from 3 s (196 k-points, 2 steps) to 23 s (578 k-points, spin-polarised, 7 steps) on 4 vCPUs (AMD EPYC), summing to 38 s.", "r²SCAN+rVV10 relaxation, 5 runs (spin-polarised): from 28 s (3 atoms, 3,200 k-points, 4 steps) to 18 min (60 atoms, 36 k-points, 6 steps) on 16 vCPUs (AMD EPYC), summing to 20 min.", "r²SCAN+rVV10 single point with band energies, 3 runs (3 atoms, 196 k-points): from 3 s (bands at 19 k-points) to 5 s (bands at 112 k-points) on 4 vCPUs (AMD EPYC), summing to 11 s.", "r²SCAN+rVV10 single point with band energies, 3 runs (3 atoms, 3,200 k-points, spin-polarised): from 16 s (bands at 11 k-points) to 18 s (bands at 32 k-points) on 16 vCPUs (AMD EPYC), summing to 51 s.", "The learned potential PET-MAD, first guess at the structure, which DFT may not use (3 atoms): 11 s on 4 vCPUs (AMD EPYC).", "The learned potential PET-OMat, relaxations of the shaken end members, with the choice of their supercell (60 atoms): 98 s on 4 vCPUs (AMD EPYC).", "icet and the learned potential PET-OMat, search for a special quasirandom structure, and its relaxation to start DFT from (60 atoms): 66 s on 4 vCPUs (AMD EPYC).", "r²SCAN+rVV10 relaxation, unconverged, 3 runs (60 atoms, 36 k-points, spin-polarised, 6 steps): 23 to 43 min each on 16 vCPUs (AMD EPYC), summing to 1.7 h.", "r²SCAN+rVV10 relaxation (60 atoms, 36 k-points, spin-polarised, 5 steps): 81 min on 16 vCPUs (AMD EPYC).", "Together these used 59 vCPU-hours.", "Its runs, timed or not, include those on its pure end members."]}}